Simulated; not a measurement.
{"formula": "BiCuPdSe3", "space_group": "P2_12_12_1", "property": "point defect", "of": {"defect": "Pb on Bi's site"}, "method": {"name": "HSE06 supercell at one k-point, with the atoms held where r²SCAN left them after a search in PBEsol, and corrected for its size", "program": "VASP 6.6.1, with our DFT code for the band gap and the permittivities, our DFT code for the step to the valence-band top, and pydefect 0.10.1 for the correction", "known_error": "Only two deep acceptors' levels were checked, which were 0.06 and 0.13 eV deeper than measured. Any check of this hybrid's levels against measurement, here or in the notes, used r²SCAN's step from the supercell's highest filled level to the valence-band top. None was repeated with the hybrid's own step, which is used here. That step is calculated in our DFT code, and is taken to be the same in VASP."}, "notes": ["Charges from +1 to −1 were calculated, in a supercell of 48 atoms whose images lie 9.5 Å apart. There, at one mean-value k-point, away from Γ, VASP relaxed eight defect structures with PBEsol, and then, with r²SCAN, the best at each charge that the defect held. A relaxation stops, often at its first step in the second functional, once it is predicted to gain under 4 meV more in the first or 8 meV in the second, and that gain is counted. One that runs out of steps may have up to 50 meV left. The size correction (after Kumagai and Oba) uses a static permittivity of 29 to 35 by axis, from our DFT code's perturbation theory with r²SCAN. That functional gives this crystal a direct gap of only 0.53 eV, so the permittivity is a rough one, from a coarse k-mesh that avoids the points of high symmetry.", "Only the nearest neighbours are listed, so longer bonds may be left out.", "The remaining notes are on the crystal's structure and ground state.", "r²SCAN puts Cu's and Ag's filled d levels too high, so such a compound's gap is typically 0.6 to 1.1 eV too narrow, and can close."], "caution": "Some of these results are doubtful; see the notes after them.", "structure": {"cell": {"a": 5.125, "b": 8.054, "c": 13.437}, "sites": [["Bi", "4a", 0.0879, 0.1216, 0.1326], ["Cu", "4a", 0.0301, 0.1147, 0.4393], ["Pd", "4a", 0.0068, 0.6342, 0.7503], ["Se", "4a", 0.2284, 0.1331, 0.9124], ["Se", "4a", 0.2331, 0.6331, 0.9142], ["Se", "4a", 0.2463, 0.3822, 0.7026]], "relaxed_in": "r²SCAN", "starting_structure": "a measured one from the Crystallography Open Database"}, "values": {"host_band_gap_eV": 1.0, "stable_charges": [0, -1], "transition_levels": [{"charges": "0/-1", "above_valence_band_eV": null, "below_conduction_band_eV": null}]}, "ground_state": {"method": "r²SCAN", "program": "our DFT code", "energy_above_hull_meV_per_atom": 0, "magnetic_order": "none"}, "notes_on_the_results": {"notes": ["VASP then ran HSE06 on two of the defect's structures and on the perfect cell, with the atoms held. Those are the states that were stable in r²SCAN or might become so, and the hybrid hasn't tested any other charge. The valence-band top is the perfect cell's highest level, moved by HSE06's own step from its k-point to the true top, and the gap of 1.0 eV is HSE06's by our DFT code. These values leave out spin–orbit coupling, which narrows the ground state's gap by 0.09 eV. The step from the perfect cell's highest filled level to the valence-band top is 0.14 eV, by two HSE06 runs in our DFT code on r²SCAN's structures: the perfect supercell at its one k-point, and the crystal's own cell on a k-mesh. Having only one k-point shifts that level, usually downwards through the exact exchange, and counting the step from it cancels that error.", "A carrier is widely spread in the hybrid. In so small a cell its exchange with itself and the size correction then make its level too deep, so that isn't settled. In our tests such acceptors came out 0.15 to 0.35 eV deeper than measured.", "As the Fermi level rises through the gap, the defect's charge goes from 0 to −1. (0/−1) isn't settled, and came out 0.18 eV above the valence-band top and 0.82 eV below the conduction-band bottom. No positive state was found to be stable in the gap.", "Counting from the valence-band top, the study from r²SCAN's energies, in the same gap, has (0/−1) at 0.06 eV.", "At a charge of −1, it has 4 Se at 2.88 to 3.11 Å and 2 Pd at 3.23 to 3.28 Å, where Bi had 4 Se at 2.77 to 3.05 Å and 2 Pd at 3.27 to 3.37 Å. At a charge of 0, with one unpaired electron, it has 4 Se at 2.90 to 3.10 Å and 2 Pd at 3.22 to 3.28 Å, where Bi had 4 Se at 2.77 to 3.05 Å and 2 Pd at 3.27 to 3.37 Å.", "At a charge of 0 a carrier has a wide orbital, which in so small a cell gains up to 0.12 eV too much by exchange with itself, so it may be bound that much less.", "Spin–orbit coupling is left out, and could move a level in the 6p shell of Pb by half an eV or more, though hardly one in its 6s shell. This method has missed carriers that trap themselves on low-spin Co in its oxides, so it may miss one on Pd here, and a level near a band edge may in truth be deeper.", "The remaining notes are on the crystal's structure and ground state.", "The ground state's band edges weren't searched for again with spin–orbit coupling, so its gap with that may be too wide."]}, "run_times": {"this_property": ["Our DFT code, HSE06 single point with band energies (24 atoms, 30 k-points, bands at 9 k-points): 12 min on 32 vCPUs (AMD EPYC).", "Our DFT code, r²SCAN single point with band energies (24 atoms, 54 k-points, bands at 4 k-points): 23 s on 16 vCPUs (AMD EPYC).", "Our DFT code, r²SCAN DFPT permittivity and Born charges with their ground state (24 atoms, 30 k-points): 36 min on 16 vCPUs (AMD EPYC).", "Our DFT code, r²SCAN DFPT Γ-point phonons with their ground state (24 atoms, 30 k-points): 6.2 h on 16 vCPUs (AMD EPYC).", "pydefect, finite-size charge corrections, 8 runs: 2 s each on 4 vCPUs (AMD EPYC), summing to 16 s.", "Our DFT code, HSE06 single point of the perfect supercell for the step to the valence-band top (48 atoms, 1 k-point): 34 s on 16 vCPUs (Intel Xeon).", "Our DFT code, HSE06 single point with band edges for the step to the valence-band top (24 atoms, 30 k-points): 3.1 min on 16 vCPUs (Intel Xeon).", "Its runs, timed or not, include those on the perfect crystal, and the semilocal search for the defect's structures."]}}